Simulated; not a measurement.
{"formula": "TmRh3B2", "space_group": "P6/mmm", "property": "relaxed structure and formation energy", "method": {"name": "r²SCAN", "program": "our DFT code", "known_error": "On compounds of trivalent lanthanides with 4f in the core in our tests, it missed measured volumes by 1.5% and five formation enthalpies by 0.1 eV per atom on average. Its competing phases and elements may have used one too. Put on one zero, their energies agreed within 0.13 meV per atom in nine of ten, but about one magnetic run in fifty ended in another state."}, "notes": ["A learned potential took the relaxation's first steps, and DFT finished it. No distortion of lower symmetry was looked for, except any that an order of spins or orbitals brings, so the crystal may be unstable against one.", "The hull is built from a list of measured and predicted phases of these elements, in the same method. Most of those were relaxed by a learned potential and then loosely by DFT, which in a few left the potential's cell as it was.", "The states at the Fermi level are averaged over about 0.1 eV.", "The formation energy is relative to hcp Tm (taken without spin, though weak 5d moments would lower it by about 25 meV per atom), fcc Rh and α-rhombohedral B.", "Our list of phases has no other structure of this formula, so none was compared.", "Tm is calculated as trivalent, with its 4f electrons held in the core, so their moment and levels are left out. Its PAW file is pslibrary's, regenerated with an added f projector that was set by agreement with VASP.", "Holding 4f in the core leaves false steps in formation energy from one lanthanide to the next. The energy above the hull mostly cancels these steps. A frozen 4f shell overstates the lanthanides' contraction. In our r²SCAN tests against measured cells, insulators' volumes were typically 2% too large with Pr or Nd and 1 to 2% too small with Dy to Tm, against 0.5% too large with Y, La or Lu."], "structure": {"cell": {"a": 5.363, "c": 3.105}, "sites": [["Tm", "1a", 0, 0, 0], ["Rh", "3g", 0.5, 0, 0.5], ["B", "2c", "1/3", "2/3", 0]], "relaxed_in": "r²SCAN", "before_relaxation": {"source": "a calculated one from the Materials Project", "space_group": "P6/mmm", "cell": {"a": 5.342, "c": 3.14}, "sites": [["Tm", "1a", 0, 0, 0], ["Rh", "3g", 0.5, 0, 0.5], ["B", "2c", "1/3", "2/3", 0]]}}, "values": {"formation_energy_eV_per_atom": -0.794, "energy_above_hull_meV_per_atom": 3, "band_gap_eV": 0.0, "states_at_fermi_level_per_eV_per_atom": 0.35, "unenhanced_sommerfeld_coefficient_mJ_per_K2_per_mol_of_atoms": 0.82, "density_g_per_cm3": 10.72, "volume_Å3_per_atom": 12.89, "magnetic_order_without_4f_moments": "none", "dimensions_of_bonding": 3, "is_polar": false, "nearest_neighbours_Å": {"Rh–B": 2.19, "Tm–B": 3.1}, "neighbours": {"Tm": "6 B at 3.10 Å, 12 Rh at 3.10 Å and 2 Tm at 3.11 Å", "Rh": "4 B at 2.19 Å, 6 Rh (4 at 2.68 and 2 at 3.11 Å) and 4 Tm at 3.10 Å", "B": "6 Rh at 2.19 Å and 3 Tm at 3.10 Å"}, "lowest_mixture_of_other_formulas": [{"formula": "TmRh3B", "space_group": "Pm-3m", "share_of_atoms": 0.49, "formation_energy_eV_per_atom": -0.893, "structure_is_from": "the Materials Project"}, {"formula": "Tm2Rh9B6", "space_group": "P6/mmm", "share_of_atoms": 0.333, "formation_energy_eV_per_atom": -0.703, "structure_is_from": "the Materials Project"}, {"formula": "TmRhB4", "space_group": "Pbam", "share_of_atoms": 0.176, "formation_energy_eV_per_atom": -0.705, "structure_is_from": "the Materials Project"}], "energy_above_that_mixture_meV_per_atom": 3}, "notes_on_the_results": {"notes": ["The relaxed crystal is itself among the listed phases, one from the Materials Project, and the Materials Project or the COD lists a sample in its space group.", "No lower state came from starting with parallel spins."]}, "run_times": {"relaxation_and_ground_state": ["Our DFT code, r²SCAN single point, 5 runs (6 atoms): from 6 s (539 k-points, light settings) to 9 s (1,296 k-points) on 4 vCPUs (AMD EPYC), summing to 39 s.", "Our DFT code, r²SCAN relaxation, 2 runs (6 atoms, 5 steps): 11 s (588 k-points) and 17 s (1,296 k-points) on 4 vCPUs (AMD EPYC).", "Our DFT code, r²SCAN single point with band energies (6 atoms, 832 k-points, bands at 223 k-points): 15 s on 4 vCPUs (AMD EPYC).", "Together these used 5.5 vCPU-minutes."]}}